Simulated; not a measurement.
{"formula": "CaSbO2I", "space_group": "P2_1/m", "property": "refractive index and optical absorption", "method": {"name": "r²SCAN by independent particles, moved to HSE06's gap, without excitons, local fields, phonons or spin–orbit coupling", "program": "dft", "known_error": "In our tests on 54 crystals with direct gaps over 1.2 eV, it missed the refractive index measured below the gap by 3% on average, while Abbe numbers were about a quarter too high, and absorption near the edge was often only half the measured."}, "notes": ["If p, d or f levels of Sb and I form a band edge, spin–orbit coupling mixes them, which can brighten a weak or forbidden transition, though not one that parity forbids.", "The onsets share the error of HSE06's gap. In our tests on 31 oxides and halides of Zn, Cd, Ga, In, Ge, Sn or Sb, HSE06's gap was nearly always narrower than the measured one, by 0.55 eV on average.", "Coordinates of k are in the reciprocal axes of the conventional cell.", "The remaining notes are on the crystal's structure and ground state.", "The gap in r²SCAN is typically 20 to 30% too narrow, by our tests.", "With spin–orbit coupling a gap in r²SCAN is usually too narrow, so it needn't be nearer the real one than the gap without."], "caution": "Some of these results are doubtful; see the notes after them.", "values": {"refractive_index_at_long_wavelengths": 2.1, "electronic_permittivity": 4.43, "refractive_index_at_589_nm": 2.18, "refractive_index_at_589_nm_by_polarisation": {"at 41° from a": 2.12, "along b": 2.19, "at 27° from c": 2.23}, "birefringence_at_long_wavelengths": 0.093, "birefringence_at_589_nm": 0.112, "abbe_number": 20, "onset_of_direct_absorption_at_1_per_μm_eV": 4.27, "onset_above_band_gap_eV": 0.71, "onset_of_direct_absorption_at_10_per_μm_eV": 4.35, "direct_absorption_at_589_nm_per_μm": 0, "efficiency_of_an_ideal_solar_cell_0.5_μm_thick_by_direct_absorption_percent": 0.0}, "structure": {"cell": {"a": 7.303, "b": 4.116, "c": 7.626, "beta": 104.12}, "sites": [["Ca", "2e", 0.1588, 0.25, 0.4207], ["Sb", "2e", 0.1417, 0.25, 0.9054], ["O", "2e", 0.9728, 0.25, 0.0915], ["O", "2e", 0.9869, 0.25, 0.6527], ["I", "2e", 0.5607, 0.25, 0.2955]], "relaxed_in": "r²SCAN", "starting_structure": "a calculated one from the Alexandria database"}, "ground_state": {"method": "r²SCAN", "program": "dft", "energy_above_hull_meV_per_atom": 14, "magnetic_order": "none"}, "notes_on_the_results": {"notes": ["Every transition is moved up by 0.58 eV, which makes the least direct gap 4.27 eV, as in HSE06. The band gap in HSE06 is 3.55 eV, and without phonons nothing is absorbed between the two.", "The transition across r²SCAN's least direct gap, at a point near k = (0.26, 0.34, 0.17), is weak: its Kane energy 2|p|²/m is 0.62 eV, as a mean over polarisations. The first transition at that point whose mean Kane energy is 1 eV or more lies 0.61 eV higher. But absorption is strong just above that gap, so the transition across the least direct gap doesn't describe the edge.", "The polarisations' onsets lie close together: their spread, from where one reaches 1 per μm to where all do, is 0.05 eV.", "Up to 11 eV, the mean ε₂, smoothed by 0.1 eV, has a peak of 7.6 at 6.1 eV.", "Spin–orbit coupling, which is left out, narrows the least direct gap by 0.15 eV, and may move the onsets by as much.", "The remaining notes are on the crystal's structure and ground state.", "The crystal lies 14 meV per atom above another structure of this formula, one from OQMD in space group Cmcm."]}, "run_times": {"this_property": ["HSE06 single point with band energies (10 atoms, 30 k-points, bands at 10 k-points): 29 s on 16 vCPUs (Intel Xeon).", "r²SCAN single point with independent-particle optics (10 atoms, 72 k-points, 36-point k-mesh for the optics, 107 bands, k·p interpolation between the k-points): 87 s on 4 vCPUs (Intel Xeon).", "r²SCAN single point with independent-particle optics (10 atoms, 72 k-points, 1 k-point for the optics, 32 empty bands): 39 s on 4 vCPUs (Intel Xeon).", "Together these used 16 vCPU-minutes."]}}